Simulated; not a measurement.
{"formula": "Zr3Fe2", "space_group": "P4/mmm", "property": "magnetic moments under pressure", "method": {"name": "r²SCAN, from cells of slightly less and more volume with the shape and atoms relaxed, at 0 K", "program": "dft", "known_error": "In our tests of r²SCAN on three strongly magnetic metals, the net moment's fall with pressure was within 12% of the measured one in two of them, but three times too small in YFe₂, and in 29 crystals whose d ln m/d ln V was 1 or more, another meta-GGA found no magnetic order in half, and typically differed by a factor of two in the rest."}, "notes": ["The remaining notes are on the crystal's structure and ground state.", "r²SCAN puts the magnetic metals Cr, Fe and Co too low in energy beside many of their compounds, so one that has been made can seem unstable, most of all where that element is among its competing phases.", "r²SCAN can give a metal moments that are too large, or that the real one lacks, and can choose the wrong order."], "structure": {"cell": {"a": 3.229, "c": 16.908}, "sites": [["Zr", "1a", 0, 0, 0], ["Zr", "1d", 0.5, 0.5, 0.5], ["Zr", "2g", 0, 0, 0.1853], ["Zr", "2g", 0, 0, 0.3701], ["Fe", "2h", 0.5, 0.5, 0.093], ["Fe", "2h", 0.5, 0.5, 0.28]], "relaxed_in": "r²SCAN", "starting_structure": "a guess, made by putting other elements into a known structure and scaling its cell"}, "values": {"log_moment_slope_with_log_volume": 2.98, "hydrostatic_bulk_modulus_GPa": 110}, "ground_state": {"method": "r²SCAN", "program": "dft", "energy_above_hull_meV_per_atom": 112, "magnetic_order": "antiferromagnetic"}, "notes_on_the_results": {"notes": ["With 2% less and more volume (steps of 0.02 in ln V), and the shape and atoms relaxed, in the same magnetic order, the pressure changes by +2.30 and −2.09 GPa, which is a bulk modulus of 110 GPa. Each 1% of volume changes a by 0.30% and c by 0.39%.", "The integral of the spin density's size, which is 0.87 μB per atom, changes by −5.69% when squeezed and by +6.23% when stretched, so d ln m/d ln V is 2.98."]}, "run_times": {"this_property": ["r²SCAN relaxation in a fixed cell, 5 runs (20 atoms, 242 k-points, spin-polarised): from 99 s (1 step) to 3.6 min (3 steps) on 16 vCPUs (Intel Xeon), summing to 12 min."]}}